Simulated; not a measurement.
{"formula": "Zr2FeNiIr2Al2", "space_group": "P-4m2", "property": "relaxed structure and formation energy", "method": {"name": "r²SCAN", "program": "dft", "known_error": "On magnetic metals in our tests, it missed measured formation enthalpies by 0.08 eV per atom and volumes by 2% on average. Its competing phases and elements may have used any of our builds. Put on one zero, their energies agreed within 0.13 meV per atom in nine of ten, but about one magnetic run in fifty ended in another state."}, "notes": ["A learned potential took the relaxation's first steps, and DFT finished it. No distortion of lower symmetry was looked for, except any that an order of spins or orbitals brings, so the crystal may be unstable against one.", "The hull is built from a list of measured and predicted phases of these elements, in the same method. Most of those were relaxed by a learned potential and then loosely by DFT, which in a few left the potential's cell as it was.", "In our tests the cohesive energies of 22 transition metals missed by 0.4 eV per atom on average, and a compound carries its elements' errors in proportion.", "The states at the Fermi level are averaged over about 0.1 eV.", "A label such as Ir1 counts that element's sites, in the structure's order.", "Our list of phases has no other structure of this formula, so none was compared.", "r²SCAN puts the magnetic metals Cr, Fe and Co too low in energy beside many of their compounds, so one that has been made can seem unstable, most of all where that element is among its competing phases. In our tests, the formation energies of CoSb, Co₂P, Zr₂Co, HfCo₂, FeGe, FeSi and Cr₃Si lay about 0.1 to 0.2 eV per atom above measured ones, but those of Pt's alloys with Cr or Fe (CrPt₃, FePt, FePt₃ and Fe₃Pt) lay about as far below.", "r²SCAN can give a metal moments that are too large, or that the real one lacks, and can choose the wrong order."], "structure": {"cell": {"a": 4.424, "c": 6.171}, "sites": [["Zr", "2g", 0, 0.5, 0.25], ["Fe", "1a", 0, 0, 0], ["Ni", "1c", 0.5, 0.5, 0.5], ["Ir", "1b", 0.5, 0.5, 0], ["Ir", "1d", 0, 0, 0.5], ["Al", "2g", 0, 0.5, 0.7536]], "relaxed_in": "r²SCAN", "before_relaxation": {"source": "a calculated one from the Open Quantum Materials Database", "space_group": "P-4m2", "cell": {"a": 4.409, "c": 6.265}, "sites": [["Zr", "2g", 0, 0.5, 0.2501], ["Fe", "1a", 0, 0, 0], ["Ni", "1c", 0.5, 0.5, 0.5], ["Ir", "1b", 0.5, 0.5, 0], ["Ir", "1d", 0, 0, 0.5], ["Al", "2g", 0, 0.5, 0.7501]]}}, "values": {"formation_energy_eV_per_atom": -0.737, "energy_above_hull_meV_per_atom": 67, "cohesive_energy_eV_per_atom": 6.0, "band_gap_eV": 0.0, "states_at_fermi_level_per_eV_per_atom": 0.41, "unenhanced_sommerfeld_coefficient_mJ_per_K2_per_mol_of_atoms": 0.97, "density_g_per_cm3": 10.11, "volume_Å3_per_atom": 15.1, "magnetic_order": "antiferromagnetic", "kind_of_order_is_decided_in_this_method": true, "net_moment_μB_per_formula_unit": 0.0, "dimensions_of_bonding": 3, "is_polar": false, "nearest_neighbours_Å": {"Fe–Al": 2.68, "Ir–Al": 2.68, "Zr–Fe": 2.7, "Zr–Ir": 2.7, "Zr–Ni": 2.7}, "neighbours": {"Zr": "2 Fe at 2.70 Å, 4 Ir at 2.70 Å, 2 Ni at 2.70 Å and 6 Al (1 at 3.06, 1 at 3.11 and 4 at 3.13 Å)", "Fe": "4 Al at 2.68 Å, 4 Zr at 2.70 Å and 6 Ir (2 at 3.09 and 4 at 3.13 Å)", "Ni": "4 Zr at 2.70 Å, 4 Al at 2.71 Å and 6 Ir (2 at 3.09 and 4 at 3.13 Å)", "Ir1": "4 Al at 2.68 Å, 4 Zr at 2.70 Å, 2 Ni at 3.09 Å and 4 Fe at 3.13 Å", "Ir2": "4 Zr at 2.70 Å, 4 Al at 2.71 Å, 2 Fe at 3.09 Å and 4 Ni at 3.13 Å", "Al": "2 Fe at 2.68 Å, 4 Ir (2 at 2.68 and 2 at 2.71 Å), 2 Ni at 2.71 Å and 6 Zr (1 at 3.06, 1 at 3.11 and 4 at 3.13 Å)"}, "lowest_mixture_of_other_formulas": [{"formula": "ZrIrAl", "space_group": "Pnma", "share_of_atoms": 0.61, "formation_energy_eV_per_atom": -1.024, "structure_is_from": "Alexandria"}, {"formula": "Fe8Ni", "space_group": "I4/mmm", "share_of_atoms": 0.141, "formation_energy_eV_per_atom": -0.044, "structure_is_from": "Alexandria"}, {"formula": "ZrNi3", "space_group": "P6_3/mmc", "share_of_atoms": 0.117, "formation_energy_eV_per_atom": -0.441, "structure_is_from": "the Materials Project"}, {"formula": "ZrIr5Al4", "space_group": "P4/mmm", "share_of_atoms": 0.093, "formation_energy_eV_per_atom": -1.04, "structure_is_from": "Alexandria"}, {"formula": "Zr6Ni16Al7", "space_group": "Fm-3m", "share_of_atoms": 0.039, "formation_energy_eV_per_atom": -0.616, "structure_is_from": "Alexandria"}], "energy_above_that_mixture_meV_per_atom": 67}, "notes_on_the_results": {"notes": ["The formation energy is relative to ω-Zr (lower in r²SCAN than its usual form), ferromagnetic bcc Fe, ferromagnetic fcc Ni, fcc Ir and fcc Al.", "Its bands and formation energy have no values with spin–orbit coupling, since the further runs for that didn't find the crystal's magnetic state again. Those runs have no gap, with the coupling or without it."]}, "run_times": {"relaxation_and_ground_state": ["The learned potential PET-OMat, first guess at the structure, which DFT may not use (8 atoms): 12 s on 4 vCPUs (AMD EPYC).", "r²SCAN single point, 19 runs: from 12 s (8 atoms, 392 k-points, light settings) to 67 s (16 atoms, 200 k-points, spin-polarised, light settings) on 4 vCPUs (AMD EPYC), summing to 13 min.", "r²SCAN single point, 8 runs (spin-polarised): from 16 s (16 atoms, 200 k-points, light settings) to 47 s (16 atoms, 392 k-points) on 16 vCPUs (AMD EPYC), summing to 4.2 min.", "r²SCAN relaxation, 10 runs (spin-polarised): from 17 s (8 atoms, 288 k-points, 5 steps) to 51 s (16 atoms, 144 k-points, 7 steps) on 16 vCPUs (AMD EPYC), summing to 5.0 min.", "r²SCAN single point, 4 runs (8 atoms, spin-polarised, light settings): from 2.9 min to 9.4 min (both of those: 392 k-points) on 4 vCPUs (AMD EPYC), summing to 22 min.", "r²SCAN single point (16 atoms, 196 k-points, spin-polarised, light settings): 23 s on 16 vCPUs (AMD EPYC).", "r²SCAN single point with band energies (16 atoms, 392 k-points, bands at 100 k-points, spin-polarised): 60 s on 16 vCPUs (AMD EPYC).", "r²SCAN single point with density of states (16 atoms, 75 k-points, 600-point k-mesh for the density of states, spin-polarised): 29 s on 16 vCPUs (AMD EPYC).", "r²SCAN+SOC single point with density of states (16 atoms, 75 k-points, 600-point k-mesh for the density of states): 65 s on 16 vCPUs (AMD EPYC).", "Together these used 5.5 vCPU-hours."]}}